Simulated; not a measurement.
{"formula": "Ca2Al3O5(OH)3", "space_group": "Cmce", "property": "phonon spectrum", "method": {"name": "harmonic phonons by finite displacements in r²SCAN", "program": "The DFT code for the forces and phonopy 4.13 for the interpolation, with our own scripts for the force constants and sums", "known_error": "In our tests of r²SCAN on insulators without moments, the highest optical frequency at Γ, without any longitudinal shift, was typically 1.3% from the measured one (91 crystals) and the entropy at 298 K 1.2% (62), with nine in ten within about 6 and 4%, but one soft polar mode was 30% too low."}, "notes": ["The force constants are from frozen waves at 6 distinct wavevectors, on a superlattice that is at least 15 Å across.", "The LO–TO splitting is from Born charges and ε∞ found by perturbation theory with r²SCAN.", "The optical frequencies at Γ are without the shift of the longitudinal modes.", "The sums over the modes are given whether or not the crystal survives to each temperature, and leave out anharmonicity and thermal expansion.", "An instability between the calculated wavevectors could be missed, as could a weak one to a uniform strain.", "The Debye temperature is that of a Debye spectrum with the same mean frequency, and can lie far from the usual one, which rests on the sound waves.", "The dispersion's lines are in the reciprocal axes of the conventional cell, and run from Γ up to the wave that doubles the primitive cell. A point with * is interpolated, which is least sure for the lowest branches, and can make a real mode imaginary. At ζ = 0 the longitudinal modes have their shift for that direction. Only the lowest and the highest modes are listed, and … stands for the rest.", "Wavevectors q are in the reciprocal axes of the conventional cell.", "The remaining notes are on the crystal's structure and ground state.", "The gap in r²SCAN is typically 20 to 30% too narrow, by our tests."], "structure": {"cell": {"a": 12.811, "b": 8.846, "c": 12.391}, "sites": [["Ca", "8d", 0.1417, 0, 0], ["Ca", "8f", 0, 0.2135, 0.3499], ["Al", "8e", 0.25, 0.1125, 0.25], ["Al", "16g", 0.1228, 0.1355, 0.6295], ["O", "8f", 0, 0.0334, 0.8888], ["O", "8f", 0, 0.0514, 0.6458], ["O", "16g", 0.1301, 0.2228, 0.4982], ["O", "16g", 0.1382, 0.2217, 0.225], ["O", "16g", 0.221, 0.0046, 0.3668], ["H", "8f", 0, 0.0131, 0.1813], ["H", "16g", 0.1729, 0.1582, 0.4514]], "relaxed_in": "r²SCAN", "starting_structure": "a calculated one from the Materials Project"}, "values": {"has_imaginary_modes": false, "highest_frequency_cm-1": 3817, "optical_frequencies_at_gamma_cm-1": [78, 82, 98, 102, 107, 114, 115, 119, 131, 133, 136, 138, 145, 149, 151, 153, 154, 158, 165, 165, 168, 168, 170, 171, 171, 181, 183, 183, 184, 190, 195, 200, 202, 203, 205, 208, 215, 216, 219, 223, 233, 234, 234, 236, 238, 241, 242, 244, 249, 254, 261, 262, 266, 268, 272, 277, 279, 283, 283, 295, 299, 299, 299, 300, 304, 314, 317, 319, 320, 320, 321, 331, 337, 340, 341, 349, 355, 357, 359, 359, 360, 362, 362, 369, 372, 372, 374, 375, 386, 389, 390, 395, 405, 406, 410, 411, 413, 416, 427, 430, 430, 434, 447, 468, 476, 513, 519, 533, 533, 534, 542, 548, 549, 550, 558, 561, 563, 563, 583, 584, 586, 586, 589, 610, 613, 645, 652, 653, 653, 656, 658, 661, 667, 676, 679, 686, 688, 698, 702, 712, 744, 755, 762, 765, 766, 769, 773, 781, 802, 802, 803, 803, 808, 812, 815, 837, 840, 841, 849, 849, 856, 864, 866, 872, 872, 874, 881, 897, 898, 1090, 1096, 1103, 1106, 1111, 1115, 1115, 1117, 3380, 3382, 3384, 3387, 3388, 3391, 3392, 3408, 3813, 3813, 3814, 3816], "highest_longitudinal_frequency_at_gamma_cm-1": 3817, "frequencies_at_zone_boundary_cm-1": {"q = (0, 0, 1/2)": [52, 52, 56, 56, 89, 89, 99, 99, 105, 105, 116, 116, 141, 141, 144, 144, 154, 154, 157, 157, 158, 158, 166, 166, 170, 170, 175, 175, 180, 180, 184, 184, 186, 186, 200, 200, 206, 206, 220, 220, 221, 221, 226, 226, 230, 230, 238, 238, 240, 240, 254, 254, 258, 258, 270, 270, 270, 270, 279, 279, 282, 282, 295, 295, 298, 298, 312, 312, 316, 316, 319, 319, 324, 324, 327, 327, 350, 350, 355, 355, 357, 357, 362, 362, 362, 362, 365, 365, 375, 375, 379, 379, 389, 389, 404, 404, 408, 408, 417, 417, 421, 421, 429, 429, 444, 444, 473, 473, 515, 515, 533, 533, 537, 537, 548, 548, 559, 559, 563, 563, 580, 580, 586, 586, 588, 588, 612, 612, 648, 648, 655, 655, 657, 657, 664, 664, 680, 680, 693, 693, 706, 706, 740, 740, 760, 760, 772, 772, 772, 772, 794, 794, 803, 803, 808, 808, 813, 813, 838, 838, 843, 843, 857, 857, 862, 862, 876, 876, 891, 891, 895, 895, 1093, 1093, 1109, 1109, 1113, 1113, 1116, 1116, 3382, 3382, 3384, 3384, 3391, 3391, 3407, 3407, 3813, 3813, 3817, 3817], "q = (1/2, 1/2, 0)": [78, 78, 89, 89, 96, 96, 106, 106, 111, 111, 124, 124, 134, 134, 137, 137, 138, 138, 153, 153, 158, 158, 159, 159, 169, 169, 173, 173, 175, 175, 184, 184, 187, 187, 201, 201, 209, 209, 216, 216, 226, 226, 228, 228, 232, 232, 235, 235, 249, 249, 254, 254, 260, 260, 267, 267, 276, 276, 281, 281, 287, 287, 296, 296, 303, 303, 305, 305, 313, 313, 319, 319, 325, 325, 331, 331, 340, 340, 343, 343, 350, 350, 355, 355, 364, 364, 374, 374, 375, 375, 379, 379, 389, 389, 393, 393, 396, 396, 404, 404, 418, 418, 430, 430, 467, 467, 471, 471, 517, 517, 521, 521, 537, 537, 540, 540, 566, 566, 568, 568, 582, 582, 588, 588, 611, 611, 619, 619, 645, 645, 649, 649, 654, 654, 663, 663, 675, 675, 686, 686, 699, 699, 732, 732, 756, 756, 762, 762, 780, 780, 784, 784, 803, 803, 816, 816, 823, 823, 839, 839, 842, 842, 864, 864, 870, 870, 872, 872, 887, 887, 910, 910, 1094, 1094, 1101, 1101, 1115, 1115, 1116, 1116, 3380, 3380, 3385, 3385, 3391, 3391, 3406, 3406, 3814, 3814, 3815, 3815], "q = (1, 0, 0)": [82, 83, 87, 99, 100, 105, 106, 117, 117, 123, 123, 124, 131, 132, 136, 138, 139, 140, 144, 144, 145, 149, 152, 152, 166, 173, 178, 179, 179, 188, 190, 195, 201, 202, 204, 205, 213, 216, 219, 222, 223, 225, 226, 227, 230, 231, 231, 234, 239, 248, 250, 251, 254, 255, 263, 267, 273, 275, 277, 278, 292, 294, 296, 299, 302, 308, 315, 316, 316, 316, 318, 319, 322, 328, 330, 331, 336, 338, 342, 345, 354, 356, 357, 362, 362, 362, 367, 368, 370, 371, 372, 377, 385, 391, 393, 395, 396, 399, 399, 401, 402, 406, 421, 434, 440, 444, 484, 487, 510, 512, 519, 528, 528, 538, 538, 538, 550, 552, 572, 585, 586, 592, 601, 603, 619, 630, 631, 633, 639, 647, 651, 653, 654, 658, 664, 666, 669, 673, 677, 693, 694, 696, 697, 731, 749, 752, 776, 776, 780, 783, 784, 785, 791, 791, 822, 830, 831, 832, 833, 839, 839, 840, 843, 853, 871, 876, 880, 881, 887, 899, 908, 916, 1091, 1100, 1100, 1102, 1108, 1112, 1118, 1119, 3377, 3382, 3386, 3391, 3393, 3393, 3398, 3399, 3813, 3814, 3814, 3815], "q = (1/2, 1/2, 1/2)": [86, 86, 87, 87, 91, 91, 103, 103, 111, 111, 125, 125, 133, 133, 135, 135, 143, 143, 148, 148, 155, 155, 168, 168, 168, 168, 175, 175, 178, 178, 185, 185, 191, 191, 193, 193, 210, 210, 210, 210, 217, 217, 231, 231, 232, 232, 245, 245, 248, 248, 257, 257, 263, 263, 266, 266, 277, 277, 278, 278, 284, 284, 299, 299, 299, 299, 303, 303, 313, 313, 320, 320, 325, 325, 331, 331, 341, 341, 345, 345, 350, 350, 357, 357, 366, 366, 371, 371, 378, 378, 379, 379, 390, 390, 392, 392, 399, 399, 401, 401, 417, 417, 431, 431, 468, 468, 469, 469, 518, 518, 520, 520, 535, 535, 540, 540, 566, 566, 567, 567, 581, 581, 589, 589, 613, 613, 617, 617, 647, 647, 649, 649, 656, 656, 664, 664, 674, 674, 680, 680, 708, 708, 730, 730, 756, 756, 760, 760, 780, 780, 785, 785, 803, 803, 816, 816, 824, 824, 835, 835, 854, 854, 854, 854, 871, 871, 871, 871, 896, 896, 902, 902, 1096, 1096, 1099, 1099, 1116, 1116, 1116, 1116, 3380, 3380, 3383, 3383, 3394, 3394, 3404, 3404, 3814, 3814, 3814, 3814], "q = (1, 0, 1/2)": [91, 91, 98, 98, 99, 99, 106, 106, 113, 113, 126, 126, 129, 129, 133, 133, 140, 140, 145, 145, 149, 149, 154, 154, 165, 165, 180, 180, 187, 187, 194, 194, 205, 205, 206, 206, 213, 213, 215, 215, 220, 220, 226, 226, 231, 231, 239, 239, 245, 245, 252, 252, 260, 260, 262, 262, 272, 272, 275, 275, 286, 286, 297, 297, 301, 301, 316, 316, 319, 319, 321, 321, 329, 329, 330, 330, 339, 339, 346, 346, 357, 357, 358, 358, 362, 362, 362, 362, 377, 377, 378, 378, 387, 387, 390, 390, 394, 394, 403, 403, 405, 405, 426, 426, 440, 440, 486, 486, 510, 510, 521, 521, 535, 535, 538, 538, 551, 551, 577, 577, 589, 589, 603, 603, 622, 622, 635, 635, 643, 643, 652, 652, 656, 656, 662, 662, 679, 679, 684, 684, 688, 688, 719, 719, 750, 750, 778, 778, 779, 779, 783, 783, 791, 791, 826, 826, 830, 830, 834, 834, 839, 839, 860, 860, 863, 863, 885, 885, 892, 892, 911, 911, 1096, 1096, 1101, 1101, 1111, 1111, 1118, 1118, 3377, 3377, 3390, 3390, 3394, 3394, 3397, 3397, 3813, 3813, 3815, 3815]}, "dispersion_cm-1": {"(ζ, 0, 0)": {"ζ = 0": [0, 0, 0, 78, 82, 98, 102, 107, 114, 115, 119, 131, 133, 136, 138, 145, 149, "…", 3392, 3408, 3813, 3813, 3814, 3816], "ζ = 1/2*": [48, 52, 88, 89, 97, 101, 105, 106, 115, 120, 124, 126, 129, 132, 136, "…", 3396, 3404, 3813, 3813, 3814, 3816], "ζ = 1": [82, 83, 87, 99, 100, 105, 106, 117, 117, 123, 123, 124, 131, 132, 136, 138, "…", 3398, 3399, 3813, 3813, 3814, 3815]}, "(0, ζ, 0)": {"ζ = 0": [0, 0, 0, 78, 82, 98, 102, 107, 114, 115, 119, 131, 133, 136, 138, 145, 149, "…", 3422, 3813, 3814, 3814, 3816], "ζ = 1/2*": [75, 77, 85, 92, 105, 108, 108, 111, 113, 113, 124, 126, 128, 129, 131, 131, "…", 3412, 3814, 3814, 3814, 3815], "ζ = 1": [82, 83, 87, 99, 100, 105, 106, 117, 117, 123, 123, 124, 131, 132, 136, 138, "…", 3398, 3399, 3813, 3813, 3814, 3815]}, "(0, 0, ζ)": {"ζ = 0": [0, 0, 0, 78, 82, 98, 102, 107, 114, 115, 120, 131, 133, 136, 138, 145, 149, "…", 3406, 3408, 3813, 3813, 3816, 3817], "ζ = 1/4*": [27, 29, 47, 73, 74, 96, 102, 104, 108, 116, 121, 124, 127, 140, 141, "…", 3407, 3408, 3813, 3813, 3816, 3817], "ζ = 1/2": [52, 52, 56, 56, 89, 89, 99, 99, 105, 105, 116, 116, 141, 141, 144, 144, 154, 154, 157, 157, 158, 158, 166, 166, 170, 170, 175, 175, 180, 180, "…", 3384, 3384, 3391, 3391, 3407, 3407, 3813, 3813, 3817, 3817]}}, "density_of_states": {"bin_width_cm-1": 200, "percent_of_modes": [18, 33, 14, 15, 10, 4, 0, 0, 0, 0, 0, 0, 0, 0, 0, 0, 3, 1, 0, 2]}, "mean_frequency_cm-1": 651, "mean_frequency_by_element_cm-1": {"Ca": 214, "Al": 479, "O": 454, "H": 1640}, "debye_temperature_of_the_mean_frequency_K": 1249, "widest_gap_cm-1": 2258, "branch_groups": [{"branches": 108, "range_cm-1": [0, 487], "kinetic_energy_percent": {"O": 58, "Ca": 22, "Al": 17}}, {"branches": 64, "range_cm-1": [510, 916], "kinetic_energy_percent": {"O": 50, "Al": 27, "H": 22}}, {"branches": 8, "range_cm-1": [1090, 1119], "kinetic_energy_percent": {"H": 94}}, {"branches": 8, "range_cm-1": [3377, 3422], "kinetic_energy_percent": {"H": 94}}, {"branches": 4, "range_cm-1": [3813, 3817], "kinetic_energy_percent": {"H": 94}}], "zero_point_energy_meV_per_atom": 121.1, "vibrational_free_energy_meV_per_atom": {"50 K": 121, "100 K": 120, "200 K": 114, "298 K": 102, "600 K": 35, "1000 K": -103}, "vibrational_entropy_J_per_K_mol_atoms": {"50 K": 0.6, "100 K": 3.0, "200 K": 8.9, "298 K": 14.5, "600 K": 27.4, "1000 K": 38.5}, "isochoric_heat_capacity_J_per_K_mol_atoms": {"50 K": 1.7, "100 K": 5.6, "200 K": 11.8, "298 K": 15.7, "600 K": 20.7, "1000 K": 22.6}, "isochoric_specific_heat_at_298_K_J_per_g_K": 0.862, "mean_on_site_force_constant_N_per_m": {"Ca": 136, "Al": 460, "O": 313, "H": 261}, "rms_displacement_along_one_axis_at_298_K_Å": {"Ca": 0.091, "Al": 0.072, "O": 0.091, "H": 0.171}, "rms_displacement_along_one_axis_at_0_K_Å": {"Ca": 0.05, "Al": 0.044, "O": 0.059, "H": 0.141}, "rms_displacement_by_axis_at_298_K_Å": {"Ca": {"a": 0.082, "b": 0.092, "c": 0.098}, "Al": {"a": 0.07, "b": 0.072, "c": 0.075}, "O": {"a": 0.09, "b": 0.092, "c": 0.093}, "H": {"a": 0.175, "b": 0.191, "c": 0.145}}}, "ground_state": {"method": "r²SCAN", "program": "dft", "energy_above_hull_meV_per_atom": 0, "magnetic_order": "none"}, "notes_on_the_results": {"notes": ["The zone's boundary is listed only where a wave doubles the cell. The softest mode there has 41% of its kinetic energy on O, 32% on Ca and 26% on Al, and moves the atoms mostly along a."]}, "run_times": {"this_property": ["r²SCAN single point, 230 runs: from 16 s (64 atoms, 24 k-points) to 2.3 min (128 atoms, 12 k-points) on 16 vCPUs, summing to 3.2 h.", "r²SCAN DFPT permittivity and Born charges with their ground state (64 atoms, 18 k-points, further k-points of its own for the field's response): 62 s on 16 vCPUs (Intel Xeon).", "phonopy, phonon spectrum and thermal properties from given force constants (64 atoms): 16 s on 4 vCPUs (AMD EPYC).", "phonopy, phonon density of states from given force constants (64 atoms): 5 s on 4 vCPUs (AMD EPYC).", "phonopy, phonon dispersion from given force constants (64 atoms): 3 s on 4 vCPUs (AMD EPYC).", "Together these used 51 vCPU-hours."]}}